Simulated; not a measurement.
{"formula": "Cs2VF4", "space_group": "I4/mmm", "property": "magnetocrystalline anisotropy and orbital moments", "method": {"name": "r²SCAN with spin–orbit coupling, in the projected form, by second variation", "program": "dft", "known_error": "On insulators with first-row d³ or high-spin d⁵ ions in our tests, it missed the measured anisotropy by up to 0.35 meV per magnetic atom. On eight of those in the DFT code, second variation missed by up to 0.13 meV, which was half of that crystal's measured value, and gave the wrong sign for one with a tiny anisotropy. r²SCAN has no unique form for spins that can tilt. On 60 random magnets with small cells, in the DFT code but with older PAW data and coarser k-meshes, the spin–orbit part in its multicollinear form, which we trust less, differed from the projected form's by a median of 21%, and had the other sign for 6. In the projected form, second variation came within 10% of self-consistent runs for 56 of the 58 of those that had both."}, "notes": ["In the calculated order, spins are opposed in all of the V–V pairs at 4.27 Å and in none at 6.04 Å. The real crystal's pattern can be another.", "Spin–orbit coupling is added to the collinear state by second variation. In r²SCAN the spin moments within atomic spheres are V ±2.26 μB. This calculation leaves out the U, so its moments and gap differ from the ground state's. Without spin–orbit coupling, and on a rough k-mesh, the gap is about 2.4 eV.", "The anisotropy is for 0 K, and includes the dipolar energy. We haven't tested the orbital moments against measurements.", "The remaining notes are on the crystal's structure and ground state.", "In our tests on five chlorides and bromides, the gap in r²SCAN with a U was up to 1.5 eV too narrow. We have tested no fluoride, whose gap may be several eV too narrow.", "r²SCAN+U can choose the wrong magnetic order, or give one to a crystal that really has none."], "structure": {"cell": {"a": 4.27, "c": 14.757}, "sites": [["Cs", "4e", 0, 0, 0.3514], ["V", "2a", 0, 0, 0], ["F", "4c", 0, 0.5, 0], ["F", "4e", 0, 0, 0.1411]], "relaxed_in": "r²SCAN+U (U = 1 eV on V)", "starting_structure": "a calculated one from the Alexandria database"}, "values": {"anisotropy_constant_MJ_per_m3": 0.019, "anisotropy_energy_meV_per_magnetic_atom": 0.016, "easy_axis": "c", "direction_is_clear_of_the_known_error": false, "orbital_moments_μB": {"spins along c": {"V": -0.026}, "spins along [110]": {"V": -0.025}}}, "ground_state": {"method": "r²SCAN+U", "program": "dft", "energy_above_hull_meV_per_atom": 0, "magnetic_order": "antiferromagnetic"}, "notes_on_the_results": {"notes": ["The easiest direction comes out as c. Spins along [110] cost 0.0156 meV per magnetic atom more, and along [1 −1 0], the hardest, 0.0159. The barrier between the first two is K = 0.0186 MJ/m³. K is less than semilocal functionals usually miss by in an insulator, so which direction is easier isn't settled. The order has less symmetry than the crystal, and this is for the domain whose spins are reversed by the shortest step along [1 −1 1] and kept by that along [111].", "In meV per magnetic atom, the energy along [110] less that along c is made of +0.0023 from spin–orbit coupling in second variation and +0.0132 from the dipolar fields between the atoms (without a sample's shape). Half the change in each element's spin–orbit energy is Cs +0.0009, V +0.0027, F −0.0011. That splits what two elements cause together equally between them, and would add up to the first part if second order were exact.", "Orbital moments are means over a site's atoms, projected on orthogonalised (Löwdin) atomic orbitals, in second variation, and positive where parallel to the atom's spin.", "The dipolar part is summed over the spin density of the run without spin–orbit coupling. It leaves out each atom's field on itself, taking an atom to be all the points that lie nearest to it. With touching spheres as the atoms, it would be +0.0119 meV per magnetic atom, in place of +0.0132.", "In its projected form, r²SCAN sees the spin density only along the direction that is being tested, so a tilt of the spins away from that direction has no exchange field.", "The finest k-mesh has 288 points, with a smearing of 0.05 eV. The directions are compared by their free energies at that smearing. The PAW data and the cutoff, of 627 eV, are the defaults of the DFT code."]}, "run_times": {"this_property": ["r²SCAN single point (14 atoms, 36 k-points, spin-polarised): 14 s on 4 vCPUs (Intel Xeon).", "NumPy and SciPy, dipolar sum over the spin density: 16 s on 4 vCPUs (Intel Xeon).", "r²SCAN single point with force-theorem magnetic anisotropy, continued from the converged state, 2 runs (14 atoms, 36 k-points, spin-polarised): 52 s and 2.6 min (288-point k-mesh for the non-self-consistent bands) on 4 vCPUs (Intel Xeon).", "Together these used 16 vCPU-minutes."]}}